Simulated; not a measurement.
{"step": "Ti(CH3CH(CH3)O)* → Ti(CH3CH(CH2)O)* + H*", "face": "Ti₅Si₃(0001)", "about": "Part of a network of reactions for the thermal atomic layer deposition of Ti5Si3 on itself. The slab was cut from the crystal at rev-vdW-DF2's lattice (a = 7.444, c = 5.105 Å), and is 7.7 Å thick, with its lowest 53% of atoms held and Si and Ti outermost. In rev-vdW-DF2 it had the lowest surface energy of 13 endings of 3 low-index faces that aren't polar, each in its smallest cell, at chemical potentials midway between those of the film's equilibria with its two neighbouring solids. It's a magnet in rev-vdW-DF2, with up to 0.3 μB on an atom, and the learned potentials that proposed its structures take no spin. In rev-vdW-DF2's tests of this slab with Cl, CO and an adatom, a finer k-mesh than the energies' moved an energy of adsorption by up to 0.005 eV (0.2%), and more held layers by 0.08 eV (3.8%), where the percentages are of those energies' mean size. The moments lie in the slab's held underside, and the calculated crystal has none. They vary by a few μB a cell with the method and the k-mesh, at little cost in energy. r²SCAN+rVV10 would make the clean slab a stronger magnet, and 10 meV an atom lower than without spin, but that state isn't used.", "method": "Plane-wave PAW DFT in our DFT code. rev-vdW-DF2 made the structures and vibrations, from starts that learned potentials proposed, and r²SCAN+rVV10, optB88-vdW and RPBE are single points on those structures. optB88-vdW is close kin to rev-vdW-DF2, so their agreement shows little, and RPBE has no dispersion, so it binds large fragments too weakly. A star marks what is adsorbed. Each fragment is alone in its cell on a clean face, where a film that grows is crowded and rough. Energies are electronic, with no zero-point energy unless they say so. The slab is Ti54Si36, with its lowest 48 atoms held, in a cell of 1.44 nm² by 25 Å, with a dipole correction. Its k-mesh is 2×2 shifted for structures and 3×3 shifted for energies, which are extrapolated from a Gaussian smearing of 0.2 eV. Each energy had a search for lower electronic states. rev-vdW-DF2's also tested for a magnet, and the other methods have spin only where it found one. Wavenumbers are with the slab held still, so by the reduced mass the stretch of a bond to one of its atoms is too low, by up to about half where that atom is much the lighter. Reactants and products are each at their lowest found, and apart, from runs that aren't among those timed here. Atoms count as bonded within 1.22 times the sum of their covalent radii plus 0.1 Å, and hollows of different stacking aren't told apart.", "search": "The learned potential PET-MAD began 18 scans and 40 guesses with the bonds half made, and refined the lowest, which it also tried at 24 other places. Another learned potential climbed from 32 copies of the lowest tops. DFT tried 4 of the lowest paths, and a lower one may exist. Moves between sites and conformers are taken to be faster than the step. One calculator jumped between all these structures, which is the likely cause of any warning on its trajectory's energy.", "known_errors": ["Against 15 barriers of small molecules on Ru, Rh, Ir and NiAl, derived from measurements (three are those of functionals that match molecular beams, one of them RPBE), the mean absolute error was 0.41 eV (46% of the mean size) in rev-vdW-DF2, 0.50 (55%) in r²SCAN+rVV10, 0.35 (39%) in optB88-vdW and 0.16 (18%) in RPBE. On average rev-vdW-DF2 put the 7 from the gas 0.56 eV (77%) too low, the 5 splittings on the surface 0.29 eV (31%) too low and the 3 recombinations 0.28 eV (22%) too high. In rev-vdW-DF2, 29 differences between them of over 0.2 eV (0.87 on average) were 58% off, and 86% had the right sign. So rev-vdW-DF2 missed our pass mark (0.2 eV and 25%, with differences under 50% off and 85% right in sign). RPBE met it. Trends between faces are barely tested. No measured case had a halogen, a precursor or a large ligand, or was on Mo or a silicide.", "In all 26 whole reactions that were checked against tabulated enthalpies (of metal halides, carbonyls and RuO₄), all four methods put the way from the gaseous precursor to the film too far uphill, by a mean 1.6 to 1.9 eV a molecule (47% to 57% of the mean size). Their spread doesn't show this error, and how it's shared among the steps is unknown.", "A random 162 steps were searched again on PET-MAD alone, about three times as hard and from another seed. In rev-vdW-DF2 its top was over 0.1 eV lower (about 14% of a typical barrier) in 24, and that much higher in 11. Only 10 of the lower ones were converged saddles that lead to the products, and those were at most 0.5 eV lower.", "As a test of the program alone, VASP made r²SCAN+rVV10 single points on the same structures for 1099 steps of smaller fragments without spin. Its barriers differed from our DFT code's by a mean 0.004 eV (0.6% of their mean size), and by at most 0.03."], "outcome": "The top is a saddle that was converged on DFT's forces, with a negative curvature along its mode. DFT relaxations from its two sides gave the structures before and after it. Those could stop at 0.05 eV/Å, so either may be a shelf and no true minimum.", "top_above_the_reactants_eV": {"rev-vdW-DF2": 0.62, "r²SCAN+rVV10": 0.63, "optB88-vdW": 0.68, "RPBE": 0.95, "range": "0.33 eV, 46% of their mean size (0.06 eV without RPBE)"}, "reaction_energy_eV": {"rev-vdW-DF2": -1.53, "r²SCAN+rVV10": -1.61, "optB88-vdW": -1.46, "RPBE": -1.02, "range": "0.59 eV, 42% of their mean size (0.15 eV without RPBE)", "signs": "agree"}, "rates": {"about": "By transition-state theory, at kT/h over the highest in free energy of the top and the two sides, with no tunnelling, diffusion or count of equivalent paths. Where two fragments meet, a constant is per site, and is to be multiplied by both coverages. The adsorbate's atoms vibrate harmonically on a rigid slab, with imaginary modes and those under 50 cm⁻¹ raised to that, which understates the entropy of what is loosely bound.", "°C": [200, 300, 400], "forward": {"rev-vdW-DF2_zero_point_change_to_the_top_eV": -0.18, "rev-vdW-DF2_prefactor_over_the_top_at_300_°C_per_s": "1.9e+12", "log10_rate_constant_per_s": {"rev-vdW-DF2": [7.6, 8.4, 9.0], "r²SCAN+rVV10": [7.5, 8.3, 9.0], "optB88-vdW": [6.9, 7.9, 8.6], "RPBE": [4.1, 5.5, 6.6], "range": [3.5, 2.9, 2.4], "range_without_RPBE": [0.7, 0.5, 0.4]}}, "backward": {"rev-vdW-DF2_zero_point_change_to_the_top_eV": -0.04, "rev-vdW-DF2_prefactor_over_the_top_at_300_°C_per_s": "2.8e+13", "log10_rate_constant_per_s": {"rev-vdW-DF2": [-9.1, -5.1, -2.3], "r²SCAN+rVV10": [-10.0, -5.8, -2.9], "optB88-vdW": [-9.0, -5.0, -2.2], "RPBE": [-7.2, -3.5, -0.9], "range": [2.8, 2.3, 2.0], "range_without_RPBE": [1.0, 0.8, 0.7]}}}, "in_rev-vdW-DF2": {"apart": {"Ti(CH3CH(CH3)O)*": "Ti to 3 Si and 4 Ti; O to 1 Ti", "Ti(CH3CH(CH2)O)*": "Ti to 3 Si and 4 Ti; C to 3 Ti; H to 1 Ti; C to 1 Ti; O to 1 Ti", "H*": "H to 3 Ti"}, "along_the_path": {"before": {"eV_against_the_top_on_the_structures_mesh": -0.49, "parting_C2–H3_Å": 1.11, "bonded": "Ti to 3 Si and 4 Ti; O to 1 Ti"}, "top": {"eV_against_the_top_on_the_structures_mesh": 0.0, "parting_C2–H3_Å": 1.45, "bonded": "Ti to 3 Si and 4 Ti; C to 1 Ti; H to 1 Ti; O to 1 Ti"}, "after": {"eV_against_the_top_on_the_structures_mesh": -0.95, "parting_C2–H3_Å": 2.5, "bonded": "Ti to 3 Si and 4 Ti; C to 1 Ti; H to 3 Ti; O to 1 Ti"}}, "at_the_top": {"bonds_to_the_slab_Å": {"Ti1–Ti(s)": [2.54, 2.92, 3.26, 3.32], "Ti1–Si(s)": [2.61, 2.62, 2.69], "C2–Ti(s)": [2.32], "H3–Ti(s)": [1.86], "O12–Ti(s)": [2.05]}, "own_bonds_Å": {"C2–C6": 1.53, "C6–C8": 1.52, "Ti1–O12": 2.01, "C6–O12": 1.46}, "bader_charge_e": "not given, as its basins were doubtful", "work_function_eV": {"clean": 4.54, "with_it": 3.85}, "d_band_centre_of_the_bonded_atoms_when_clean_eV": 1.0, "moment_of_the_cell_μB": {"clean": 2.07, "with_it": 3.68}, "largest_move_of_a_slab_atom_Å": 0.3, "wavenumbers_cm-1": "1151i 54 112 130 151 158 219 221 238 285 382 434 484 518 602 796 842 880 951 992 1070 1091 1144 1293 1309 1346 1364 1434 1439 1511 2792 2889 2919 2968 3005 3012", "structure_Å": "Ti1 0.00 0.00 1.24; C2 -2.84 -2.60 2.18; H3 -2.26 -3.37 1.09; H4 -3.53 -1.72 2.05; H5 -3.36 -3.36 2.78; C6 -1.53 -2.16 2.85; H7 -1.14 -3.02 3.42; C8 -1.71 -0.96 3.76; H9 -2.10 -0.10 3.18; H10 -2.44 -1.17 4.56; H11 -0.76 -0.69 4.24; O12 -0.50 -1.84 1.88; Ti(s) 0.15 0.20 -1.29; Ti(s) -2.06 2.08 -0.18; Ti(s) 2.76 1.13 -0.21; Ti(s) -0.47 -2.59 -0.03; Si(s) -2.08 -0.53 -0.26; Si(s) 0.43 2.43 0.15; Si(s) 1.92 -1.25 -0.02; Ti(s) -3.56 -2.66 -0.03"}}, "doubts": ["Some of these results are doubtful; see the notes after them."], "notes_on_the_results": {"doubts": ["Ti(CH3CH(CH3)O)* has no spin in r²SCAN+rVV10, which would make the slab a stronger magnet. Its energy includes rev-vdW-DF2's change with spin less the clean slab's, of -0.05 eV.", "Ti(CH3CH(CH3)O)* had the program's warning on its electronic state: unconfirmed state.", "Ti(CH3CH(CH2)O)* has no spin in r²SCAN+rVV10, which would make the slab a stronger magnet. Its energy includes rev-vdW-DF2's change with spin less the clean slab's, of -0.09 eV.", "H* has no spin in r²SCAN+rVV10, which would make the slab a stronger magnet. Its energy includes rev-vdW-DF2's change with spin less the clean slab's, of -0.03 eV.", "H* had the program's warning on its electronic state: changed order, unconfirmed state.", "The top has no spin in r²SCAN+rVV10, which would make the slab a stronger magnet. Its energy includes rev-vdW-DF2's change with spin less the clean slab's, of -0.06 eV.", "The top had the program's warning on its electronic state: unconfirmed state."]}, "run_times": ["a search for a fragment's poses with the learned potential PET-MAD (102 atoms): 1,074 s on 16 vCPUs (Intel Xeon).", "a search for a step's saddles with the learned potential PET-MAD (102 atoms): 1,012 s on 16 vCPUs (AMD EPYC).", "rev-vdW-DF2 search for a saddle and its ends in our DFT code, with the learned potential PET-MAD choosing the steps, 2 runs (102 atoms): 4,045 to 5,202 s each on 16 vCPUs (Intel Xeon).", "rev-vdW-DF2 relaxation of a slab in our DFT code (90 atoms): 360 s on 16 vCPUs (AMD EPYC).", "rev-vdW-DF2 single point on a slab in our DFT code, with a search for lower electronic states, 4 runs (90 to 102 atoms): 38 to 9,352 s each on 16 vCPUs (AMD EPYC, Intel Xeon).", "r²SCAN+rVV10 single point on a slab in our DFT code, with a search for lower electronic states, 2 runs (90 to 102 atoms): 326 to 334 s each on 16 vCPUs (Intel Xeon).", "optB88-vdW single point on a slab in our DFT code, with a search for lower electronic states (90 atoms): 889 s on 16 vCPUs (AMD EPYC).", "RPBE single point on a slab in our DFT code, with a search for lower electronic states (90 atoms): 1,175 s on 16 vCPUs (AMD EPYC).", "searches for saddles and their ends with a learned potential, and not DFT (102 atoms): 23 s on one shared H100.", "rev-vdW-DF2 single point on a slab in our DFT code, with a search for lower electronic states (102 atoms): 1,115 s on 32 vCPUs (AMD EPYC).", "optB88-vdW single point on a slab in our DFT code, with a search for lower electronic states (102 atoms): 532 s on 32 vCPUs (AMD EPYC).", "RPBE single point on a slab in our DFT code, with a search for lower electronic states (102 atoms): 391 s on 32 vCPUs (AMD EPYC).", "rev-vdW-DF2 force constants of an adsorbate by finite differences in our DFT code, 2 runs (102 atoms): 1,683 to 1,725 s each on 16 vCPUs (AMD EPYC, Intel Xeon)."]}